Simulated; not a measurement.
{"formula": "PtS", "space_group": "P4_2/m", "property": "point defect", "of": {"defect": "interstitial Li"}, "method": {"name": "DD-RSH-CAM supercell at one k-point, with the atoms held where r²SCAN left them after a search in PBEsol, and corrected for its size", "program": "VASP 6.6.1, with our DFT code for the band gap and the permittivities, and pydefect 0.10.1 for the correction", "known_error": "This sort of defect wasn't checked systematically, but donors' levels deeper than 0.1 eV were 0.4 eV from measured ones on average, and anion vacancies' 0.2 eV."}, "notes": ["Those differ slightly, which adds to the error of any difference between the runs, and can by itself fail a check.", "Charges from +1 to −1 were calculated, in a supercell of 64 atoms whose images lie 11.3 Å apart. There, at one mean-value k-point, away from Γ, VASP relaxed eight defect structures with PBEsol, and then, with r²SCAN, the best at each charge that the defect held. A relaxation stops, often at its first step in the second functional, once it is predicted to gain under 4 meV more in the first or 8 meV in the second, and that gain is counted. One that runs out of steps may have up to 50 meV left. The size correction (after Kumagai and Oba) uses a static permittivity of 15.3 to 15.9 by axis, from our DFT code's perturbation theory with r²SCAN. That functional gives this crystal a direct gap of only 0.54 eV, so the permittivity is a rough one, from a coarse k-mesh that avoids the points of high symmetry.", "This method can miss carriers that trap themselves on low-spin Co in its oxides, so it may miss one on Pt here, and a shallow level may in truth be deep.", "Only its likeliest places were calculated, so a lower one may have been missed. Only the nearest neighbours are listed, so longer bonds may be left out.", "A shallow level's depth isn't the hybrid's own, since the model takes its mass and permittivity from the study in r²SCAN.", "The remaining notes are on the crystal's structure and ground state.", "A real form can lie above another if it is made at high pressure or temperature. DFT can also misrank two forms, as r²SCAN puts rutile above anatase, and hcp Co above bcc."], "caution": "Some of these results are doubtful; see the notes after them.", "structure": {"cell": {"a": 6.45, "c": 6.616}, "sites": [["Pt", "2c", 0, 0.5, 0], ["Pt", "2e", 0, 0, 0.25], ["Pt", "4j", 0.4709, 0.2556, 0], ["S", "8k", 0.1937, 0.3072, 0.2269]], "relaxed_in": "r²SCAN", "starting_structure": "a calculated one from the Materials Project"}, "values": {"host_band_gap_eV": 1.18, "stable_charges": [1, 0], "transition_levels": [{"charges": "+1/0", "above_valence_band_eV": 1.14, "below_conduction_band_eV": 0.04, "kind": "shallow donor"}]}, "ground_state": {"method": "r²SCAN", "program": "our DFT code", "energy_above_hull_meV_per_atom": 36, "magnetic_order": "none"}, "notes_on_the_results": {"notes": ["VASP then ran DD-RSH-CAM on two of the defect's structures and on the perfect cell, with the atoms held. Those are the states that were stable in r²SCAN or might become so, and the hybrid hasn't tested any other charge. The valence-band top is the perfect cell's highest level, moved by r²SCAN's step from its k-point to the true top, and the gap of 1.2 eV is DD-RSH-CAM's by our DFT code. These values leave out spin–orbit coupling, which narrows the ground state's gap by 0.07 eV. DD-RSH-CAM's share of exact exchange falls from 100% at short range to 6% at long range, which is the inverse of the crystal's electronic permittivity, and is half way between at 0.3 Å. Where a band edge is made of d levels whose shell isn't full, DD-RSH-CAM's gap can be far too wide: by 1 to 3 eV in the monoxides from MnO to NiO (Liu et al., 2020, J. Phys.: Condens. Matter 32, 015502). In our tests it is 0.7 eV too wide in TiO₂, whose shell is empty, and in LiCoO₂, whose cobalt has no moment, it is 6.5 eV where HSE06 gives 4.2.", "As the Fermi level rises through the gap, the defect's charge goes from +1 to 0. (+1/0) is shallow: no deeper state of its electron was found, and a hydrogen-like model with a calculated band mass of 0.69 free-electron masses binds it by roughly 0.039 eV. No negative state was found to be stable in the gap.", "Counting from the valence-band top, the study from r²SCAN's energies, in HSE06's gap of 1.3 eV, has (+1/0) shallow, about 0.039 eV from the conduction-band bottom by a hydrogen-like model.", "At a charge of +1, it has 4 S at 2.32 to 2.59 Å and 4 Pt at 2.37 to 2.53 Å.", "In DD-RSH-CAM some of the charge is in a band at a charge of 0, so that state is left out.", "These further numbers aren't settled. A state at a charge of 0 isn't counted, since some of the charge is in a band. If it is counted, then by DD-RSH-CAM's own states, at +1 and 0, (+1/0) lies 0.05 eV inside the conduction band. The energy of so spread an electron depends on the cell. At its one k-point, the perfect crystal's lowest empty level lies 0.37 eV above the conduction-band bottom, and the electron gains up to 0.12 eV by exchange with itself.", "The remaining notes are on the crystal's structure and ground state.", "The crystal lies 36 meV per atom above another structure of this formula, a measured one (COD 1011334) in space group P4_2/mmc.", "In r²SCAN, a gap as narrow as this crystal's is often half the real one, or less."]}, "run_times": {"this_property": ["Our DFT code, r²SCAN DFPT permittivity and Born charges with their ground state (16 atoms, 128 k-points, further k-points of its own for the field's response): 70 s on 16 vCPUs (AMD EPYC).", "Our DFT code, RPA@r²SCAN dielectric matrix at one q-point with its ground state (16 atoms, 2 k-points, 1,148 empty bands, 150 eV screening cutoff): 28 s on 16 vCPUs (AMD EPYC).", "Our DFT code, DD-RSH-CAM single point (16 atoms, 54 k-points): 71 s on 16 vCPUs (AMD EPYC).", "Our DFT code, DD-RSH-CAM's screened stand-in single point with band energies (16 atoms, 54 k-points, bands at 5 k-points): 2.0 min on 16 vCPUs (AMD EPYC).", "Our DFT code, r²SCAN single point (16 atoms, 36 k-points): 6 s on 4 vCPUs (AMD EPYC).", "Our DFT code, HSE06 single point with band energies (16 atoms, 54 k-points, bands at 5 k-points): 1.7 min on 16 vCPUs (AMD EPYC).", "Our DFT code, r²SCAN single point with band energies (16 atoms, 5×5×5 k-mesh, bands at 4 k-points): 14 s on 4 vCPUs (AMD EPYC).", "Our DFT code, r²SCAN DFPT permittivity and Born charges with their ground state (16 atoms, 32 k-points): 2.5 min on 16 vCPUs (AMD EPYC).", "Our DFT code, r²SCAN DFPT Γ-point phonons with their ground state (16 atoms, 32 k-points): 10 min on 16 vCPUs (AMD EPYC).", "pydefect, finite-size charge corrections, 9 runs: 1 to 3 s each on 4 vCPUs, summing to 16 s.", "Its runs, timed or not, include those on the perfect crystal, and the semilocal search for the defect's structures."]}}